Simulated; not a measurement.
{"formula": "Nb3Pt", "space_group": "Pm-3n", "property": "surface energy and work function", "of": {"face": "(1 0 0)", "termination": "half a plane of Nb, with Nb2Pt at 1.29 Å beneath it as cut"}, "method": {"name": "r²SCAN on a slab", "program": "dft", "known_error": "In our r²SCAN tests, work functions were 0.2 eV too low on average and up to 0.7 (37 faces of 16 crystals), and five elements' mean surface energies within 21% of measurement; compounds' are untested."}, "notes": ["The surface stress is rough: in our test on one face of a metal, it went from 0.8 to 1.9 N/m with the mesh and the thickness.", "The cut leaves half of one plane on each side, and a face that ends in a whole plane can have very different values.", "The cut breaks 33.7 Nb–Nb (2.59 to 3.17 Å) and 22.4 Nb–Pt (2.89 Å) bonds per nm², for the two new faces together.", "The slab is bare and stoichiometric. A learned potential (PET-OMat) chose its cut and starting positions, from which r²SCAN relaxed it. A reconstruction may have been missed, and no other thickness was tried.", "The values leave out spin–orbit coupling."], "structure": {"cell": {"a": 5.171}, "sites": [["Nb", "6c", 0.25, 0, 0.5], ["Pt", "2a", 0, 0, 0]], "relaxed_in": "r²SCAN", "starting_structure": "a measured one from the Crystallography Open Database", "slab": {"atoms": 48, "thickness_A": 15.5, "surface_cell": {"a": 7.31, "b": 7.31, "gamma": 90.0}}}, "values": {"surface_energy_J_per_m2": 2.51, "work_function_eV": 4.11, "tensile_surface_stress_averaged_over_directions_N_per_m": 2.9, "outer_atoms_move_out_from_slab_middle_A": {"Nb": -0.2}}, "ground_state": {"method": "r²SCAN", "program": "dft", "energy_above_hull_meV_per_atom": 0, "magnetic_order": "none"}, "notes_on_the_results": {"notes": ["Another cut of this face gives 2.53 J/m², as the mean of its two sides."]}, "run_times": {"this_property": ["The learned potential PET-OMat, first guess at the structure, which DFT may not use (8 atoms): 10 s on 4 vCPUs (AMD EPYC).", "The learned potential PET-OMat, screening and relaxations of candidate slabs, 3 runs (at most 112 atoms): from 44 s (1 face) to 3.0 min (8 faces) on 16 vCPUs (AMD EPYC), summing to 4.7 min.", "r²SCAN relaxation in a fixed cell, 6 runs (cell with vacuum): from 2.2 min (24 atoms, 35 k-points, 7 steps) to 19 min (48 atoms, 21 k-points, 7 steps) on 16 vCPUs, summing to 49 min.", "r²SCAN single point, 9 runs: from 12 s (16 atoms, 832 k-points) to 12 min (64 atoms, 40 k-points, cell with vacuum) on 16 vCPUs (AMD EPYC), summing to 24 min.", "r²SCAN single point, 3 runs (8 atoms): from 20 s (1,573 k-points) to 68 s (1,584 k-points) on 4 vCPUs (AMD EPYC), summing to 2.4 min.", "Together these used 21 vCPU-hours.", "These runs were for 6 cuts of its faces together."]}}